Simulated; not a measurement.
{"formula": "Zn3CoFe8O16", "space_group": "P-4m2", "property": "phonon spectrum", "method": {"name": "harmonic phonons by finite displacements in r²SCAN+U", "program": "The DFT code for the forces and phonopy 4.13 for the interpolation, with our own scripts for the force constants and sums", "known_error": "In our tests of r²SCAN on magnetic insulators, mostly with a U, the highest optical frequency at Γ, without any longitudinal shift, was typically 1% from the measured one and at worst 35% (17 crystals), and the entropy, which lacks the spins' part, up to 22% too low (4)."}, "notes": ["The force constants are from frozen waves at 6 distinct wavevectors, on a superlattice that is at least 11 Å across.", "The LO–TO splitting is from Born charges and ε∞ found by perturbation theory with PBEsol+U, on the crystal as relaxed in PBEsol+U, with a U of 3.32 eV on Co and 3.5 eV on Fe, so the longitudinal modes and the highest frequency are less sure than the rest.", "The sums over the modes are given whether or not the crystal survives to each temperature, and leave out anharmonicity, thermal expansion and the spins' part.", "But for a few atoms, the crystal's cell is nearly 2 copies of a smaller one.", "The smaller cell's bands and phonon branches are folded into this one's zone, so a gap may be direct, or a state or mode lie at Γ, only by that folding.", "An instability between the calculated wavevectors could be missed, as could a weak one to a uniform strain.", "The Debye temperature is that of a Debye spectrum with the same mean frequency, and can lie far from the usual one, which rests on the sound waves.", "The dispersion's lines are in the reciprocal axes of the conventional cell, and run from Γ up to the wave that doubles the primitive cell. A point with * is interpolated, which is least sure for the lowest branches, and can make a real mode imaginary. At ζ = 0 the longitudinal modes have their shift for that direction.", "The remaining notes are on the crystal's structure and ground state.", "In our tests on oxides, the gap in r²SCAN with a U missed measured ones by 0.5 eV on average, and was about as often too wide as too narrow.", "r²SCAN+U can choose the wrong magnetic order, or give one to a crystal that really has none."], "structure": {"cell": {"a": 5.973, "c": 8.458}, "sites": [["Zn", "1a", 0, 0, 0], ["Zn", "2g", 0, 0.5, 0.2492], ["Co", "1c", 0.5, 0.5, 0.5], ["Fe", "4j", 0.2502, 0, 0.375], ["Fe", "4k", 0.2499, 0.5, 0.8746], ["O", "4j", 0.2309, 0, 0.6152], ["O", "4j", 0.2695, 0, 0.1349], ["O", "4k", 0.2305, 0.5, 0.6349], ["O", "4k", 0.27, 0.5, 0.1142]], "relaxed_in": "r²SCAN+U (U = 2.3 eV on Co and 2.5 eV on Fe)", "starting_structure": "a calculated one from the Materials Project"}, "values": {"has_imaginary_modes": false, "highest_frequency_cm-1": 663, "optical_frequencies_at_gamma_cm-1": [118, 118, 120, 120, 125, 126, 126, 163, 164, 164, 168, 171, 171, 174, 180, 180, 182, 182, 188, 217, 219, 234, 236, 246, 246, 270, 270, 319, 319, 321, 327, 331, 331, 336, 336, 338, 340, 341, 341, 355, 355, 356, 356, 358, 370, 371, 371, 376, 376, 377, 377, 421, 422, 423, 439, 439, 453, 454, 454, 481, 483, 508, 508, 515, 515, 516, 520, 526, 526, 528, 538, 538, 573, 573, 574, 599, 600, 620, 631, 639, 663], "frequencies_at_zone_boundary_cm-1": {"Z": [75, 75, 77, 77, 128, 128, 130, 131, 131, 132, 144, 146, 155, 158, 171, 171, 176, 176, 181, 190, 190, 190, 200, 200, 206, 209, 246, 250, 307, 307, 312, 312, 327, 332, 334, 334, 337, 337, 341, 342, 342, 345, 358, 358, 359, 359, 376, 376, 377, 378, 378, 378, 392, 395, 398, 399, 451, 458, 466, 466, 470, 471, 476, 476, 488, 490, 494, 504, 520, 520, 524, 524, 561, 561, 563, 563, 585, 586, 611, 619, 627, 627, 652, 655], "X": [85, 87, 106, 108, 127, 130, 132, 133, 137, 137, 157, 158, 162, 165, 166, 166, 174, 179, 188, 189, 196, 199, 214, 220, 232, 234, 253, 258, 292, 295, 304, 305, 312, 317, 327, 335, 339, 341, 342, 346, 350, 350, 356, 356, 360, 364, 365, 367, 374, 374, 379, 380, 398, 400, 407, 409, 447, 449, 454, 456, 470, 471, 488, 492, 492, 493, 514, 514, 517, 518, 526, 529, 554, 555, 556, 556, 589, 591, 615, 623, 623, 625, 644, 650], "R": [91, 92, 93, 93, 120, 120, 121, 122, 123, 124, 159, 159, 160, 164, 164, 164, 190, 193, 199, 200, 201, 202, 240, 240, 240, 244, 246, 246, 276, 278, 307, 308, 308, 311, 332, 334, 336, 337, 338, 340, 341, 345, 349, 352, 355, 356, 375, 376, 379, 379, 385, 385, 398, 399, 399, 400, 453, 453, 454, 454, 475, 476, 478, 478, 480, 481, 520, 521, 522, 525, 528, 528, 554, 554, 554, 554, 597, 600, 600, 604, 638, 643, 644, 648], "M": [118, 119, 119, 119, 119, 120, 120, 123, 162, 162, 162, 164, 164, 171, 177, 177, 181, 181, 181, 181, 233, 234, 235, 235, 246, 246, 248, 249, 266, 270, 270, 275, 333, 334, 334, 336, 336, 337, 338, 338, 339, 346, 346, 346, 370, 372, 372, 373, 376, 376, 376, 380, 421, 422, 422, 422, 440, 440, 440, 440, 499, 510, 510, 512, 514, 514, 514, 518, 519, 520, 520, 522, 537, 537, 537, 541, 593, 601, 601, 605, 617, 625, 632, 632], "A": [125, 125, 126, 126, 127, 129, 129, 133, 155, 156, 156, 156, 164, 165, 166, 166, 168, 170, 179, 179, 241, 242, 242, 251, 254, 254, 257, 257, 261, 262, 262, 263, 332, 333, 333, 337, 342, 342, 343, 345, 346, 346, 347, 347, 355, 366, 367, 367, 376, 376, 376, 377, 425, 426, 428, 428, 432, 432, 434, 438, 496, 496, 496, 500, 502, 512, 514, 514, 533, 533, 534, 535, 535, 536, 536, 542, 597, 605, 605, 610, 617, 625, 631, 631]}, "dispersion_cm-1": {"(ζ, 0, 0)": {"ζ = 0": [0, 0, 0, 118, 118, 120, 120, 125, 126, 126, 163, 164, 164, 168, 171, 171, 174, 180, 180, 182, 182, 188, 217, 219, 234, 236, 246, 246, 270, 270, 319, 321, 327, 331, 331, 336, 336, 338, 340, 341, 341, 343, 355, 355, 356, 358, 370, 371, 371, 376, 376, 377, 377, 421, 422, 423, 439, 439, 453, 454, 454, 474, 481, 483, 508, 508, 515, 515, 516, 520, 526, 528, 538, 538, 573, 573, 574, 599, 600, 604, 620, 631, 639, 663], "ζ = 1/4*": [44, 58, 101, 112, 122, 127, 128, 130, 134, 136, 148, 157, 164, 165, 170, 171, 173, 175, 177, 181, 186, 192, 220, 228, 233, 235, 257, 261, 265, 271, 316, 317, 324, 331, 332, 334, 338, 339, 342, 345, 346, 347, 350, 353, 354, 362, 367, 369, 370, 375, 376, 377, 388, 407, 419, 427, 433, 443, 453, 456, 465, 480, 481, 488, 492, 501, 505, 513, 523, 523, 531, 535, 535, 542, 568, 569, 580, 595, 611, 613, 619, 633, 634, 659], "ζ = 1/2": [85, 87, 106, 108, 127, 130, 132, 133, 137, 137, 157, 158, 162, 165, 166, 166, 174, 179, 188, 189, 196, 199, 214, 220, 232, 234, 253, 258, 292, 295, 304, 305, 312, 317, 327, 335, 339, 341, 342, 346, 350, 350, 356, 356, 360, 364, 365, 367, 374, 374, 379, 380, 398, 400, 407, 409, 447, 449, 454, 456, 470, 471, 488, 492, 492, 493, 514, 514, 517, 518, 526, 529, 554, 555, 556, 556, 589, 591, 615, 623, 623, 625, 644, 650]}, "(ζ, ζ, 0)": {"ζ = 0": [0, 0, 0, 118, 118, 120, 120, 125, 126, 126, 163, 164, 164, 168, 171, 171, 174, 180, 180, 182, 182, 188, 217, 219, 234, 236, 246, 246, 270, 270, 319, 321, 327, 331, 331, 336, 336, 338, 340, 341, 341, 343, 355, 355, 356, 358, 370, 371, 371, 376, 376, 377, 377, 421, 422, 423, 439, 439, 453, 454, 454, 474, 481, 483, 508, 508, 515, 515, 516, 520, 526, 528, 538, 538, 573, 573, 574, 599, 600, 604, 620, 631, 639, 663], "ζ = 1/4*": [77, 79, 125, 127, 128, 128, 128, 130, 133, 147, 154, 156, 159, 163, 167, 167, 169, 174, 179, 184, 197, 198, 208, 242, 243, 250, 253, 258, 262, 262, 311, 311, 329, 333, 335, 335, 336, 341, 341, 343, 344, 347, 347, 356, 362, 363, 367, 372, 373, 376, 379, 379, 391, 400, 426, 426, 434, 436, 454, 467, 471, 471, 491, 492, 492, 500, 509, 514, 522, 523, 533, 533, 537, 538, 564, 564, 586, 602, 605, 608, 620, 628, 631, 654], "ζ = 1/2": [118, 119, 119, 119, 119, 120, 120, 123, 162, 162, 162, 164, 164, 171, 177, 177, 181, 181, 181, 181, 233, 234, 235, 235, 246, 246, 248, 249, 266, 270, 270, 275, 333, 334, 334, 336, 336, 337, 338, 338, 339, 346, 346, 346, 370, 372, 372, 373, 376, 376, 376, 380, 421, 422, 422, 422, 440, 440, 440, 440, 499, 510, 510, 512, 514, 514, 514, 518, 519, 520, 520, 522, 537, 537, 537, 541, 593, 601, 601, 605, 617, 625, 632, 632]}, "(0, 0, ζ)": {"ζ = 0": [0, 0, 0, 118, 118, 120, 120, 125, 126, 126, 163, 164, 164, 169, 171, 171, 174, 180, 180, 182, 182, 188, 217, 219, 234, 236, 246, 246, 270, 270, 319, 319, 327, 331, 331, 336, 336, 338, 339, 341, 341, 345, 355, 355, 356, 356, 370, 371, 371, 376, 376, 377, 377, 421, 422, 423, 439, 439, 453, 454, 454, 473, 481, 483, 508, 508, 515, 515, 519, 520, 526, 526, 538, 538, 573, 573, 574, 596, 599, 603, 620, 632, 639, 663], "ζ = 1/4*": [41, 41, 69, 103, 103, 126, 126, 129, 129, 130, 158, 162, 164, 167, 167, 172, 174, 174, 183, 183, 184, 195, 199, 215, 223, 223, 233, 251, 290, 290, 317, 317, 327, 329, 335, 336, 336, 338, 341, 341, 341, 349, 354, 354, 361, 365, 369, 369, 374, 374, 378, 378, 380, 399, 414, 419, 442, 456, 457, 458, 458, 479, 480, 484, 492, 492, 504, 517, 519, 519, 525, 525, 549, 549, 571, 571, 577, 595, 603, 611, 620, 634, 643, 660], "ζ = 1/2": [75, 75, 77, 77, 128, 128, 130, 131, 131, 132, 144, 146, 155, 158, 171, 171, 176, 176, 181, 190, 190, 190, 200, 200, 206, 209, 246, 250, 307, 307, 312, 312, 327, 332, 334, 334, 337, 337, 341, 342, 342, 345, 358, 358, 359, 359, 376, 376, 377, 378, 378, 378, 392, 395, 398, 399, 451, 458, 466, 466, 470, 471, 476, 476, 488, 490, 494, 504, 520, 520, 524, 524, 561, 561, 563, 563, 585, 586, 611, 619, 627, 627, 652, 655]}}, "density_of_states": {"bin_width_cm-1": 40, "percent_of_modes": [0, 1, 3, 10, 11, 4, 5, 5, 14, 10, 4, 6, 8, 8, 3, 6, 2]}, "mean_frequency_cm-1": 352, "mean_frequency_by_element_cm-1": {"Zn": 184, "Co": 211, "Fe": 248, "O": 444}, "debye_temperature_of_the_mean_frequency_K": 675, "widest_gap_cm-1": 0, "zero_point_energy_meV_per_atom": 65.4, "vibrational_free_energy_meV_per_atom": {"50 K": 65, "100 K": 64, "200 K": 57, "298 K": 42, "600 K": -41, "1000 K": -205}, "vibrational_entropy_J_per_K_mol_atoms": {"50 K": 0.7, "100 K": 3.6, "200 K": 11.2, "298 K": 18.1, "600 K": 33.2, "1000 K": 45.4}, "isochoric_heat_capacity_J_per_K_mol_atoms": {"50 K": 2.0, "100 K": 6.9, "200 K": 15.1, "298 K": 19.3, "600 K": 23.3, "1000 K": 24.3}, "isochoric_specific_heat_at_298_K_J_per_g_K": 0.565, "mean_on_site_force_constant_N_per_m": {"Zn": 157, "Co": 187, "Fe": 248, "O": 199}, "rms_displacement_along_one_axis_at_298_K_Å": {"Zn": 0.073, "Co": 0.069, "Fe": 0.068, "O": 0.071}, "rms_displacement_along_one_axis_at_0_K_Å": {"Zn": 0.04, "Co": 0.04, "Fe": 0.039, "O": 0.052}, "rms_displacement_by_axis_at_298_K_Å": {"Zn": {"c": 0.073, "perpendicular to c": 0.073}, "Co": {"c": 0.07, "perpendicular to c": 0.069}, "Fe": {"c": 0.068, "perpendicular to c": 0.067}, "O": {"c": 0.071, "perpendicular to c": 0.07}}}, "ground_state": {"method": "r²SCAN+U", "program": "dft", "energy_above_hull_meV_per_atom": 3, "magnetic_order": "antiferromagnetic"}, "notes_on_the_results": {"notes": ["The optical frequencies at Γ are without the shift of the longitudinal modes, which takes none above the highest.", "The zone's boundary is listed only where a wave doubles the cell. The softest mode there has 46% of its kinetic energy on Fe, 32% on Zn and 21% on O, and moves the atoms mostly perpendicular to c. Zn moves furthest.", "The spectrum has no gap wider than 6 cm⁻¹.", "The forces are those of its calculated antiferromagnetic order at 0 K."]}, "run_times": {"this_property": ["r²SCAN+U single point, 117 runs (spin-polarised): from 35 s (56 atoms, 64 k-points) to 15 min (112 atoms, 32 k-points) on 16 vCPUs, summing to 9.5 h.", "PBEsol+U single point, 2 runs (56 atoms, 16 k-points, spin-polarised): 33 to 49 s each on 4 vCPUs (Intel Xeon 6975P-C).", "PBEsol+U single point, 2 runs (56 atoms, spin-polarised): 30 s (100 k-points) and 41 s (128 k-points) on 16 vCPUs (AMD EPYC).", "PBEsol+U search for the lowest filling of the orbitals (56 atoms, 9 k-points, spin-polarised, light settings): 6 s on one H100 GPU.", "PBEsol+U relaxation (56 atoms, 32 k-points, spin-polarised, 5 steps): 31 s on 16 vCPUs (AMD EPYC).", "PBEsol+U single point with band energies (56 atoms, 100 k-points, bands at 42 k-points, spin-polarised): 1.8 min on 16 vCPUs (AMD EPYC).", "PBEsol+U single point with band energies (56 atoms, 100 k-points, bands at 6 k-points, spin-polarised): 5 s on one H100 GPU.", "PBEsol+U DFPT permittivity and Born charges with their ground state (56 atoms, 100 k-points, 400-point k-mesh for the field's response in a reduced basis, spin-polarised): 53 min on 32 vCPUs (Intel Xeon).", "phonopy, phonon spectrum and thermal properties from given force constants (28 atoms): 5 s on 4 vCPUs (AMD EPYC).", "phonopy, phonon density of states from given force constants (28 atoms): 3 s on 4 vCPUs (AMD EPYC).", "phonopy, phonon dispersion from given force constants (28 atoms): 2 s on 4 vCPUs (AMD EPYC).", "Together these used 181 vCPU-hours and 11 s of an H100."]}}